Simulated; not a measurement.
{"property": "adsorption energy", "adsorbate": "EtOH", "adsorbate_name": "ethanol", "adsorbate_formula": "C2H6O", "surface": "bare amorphous InGaZnO₄", "series": ["Adsorption of water and the alcohols, ROH, on bare amorphous InGaZnO₄, changing the group R"], "definition": "The energy of the slab with one adsorbate, less those of the relaxed clean slab and the free adsorbate, so that a negative one means binding. It has no zero-point, thermal or spin–orbit term.", "method": "Plane-wave PAW DFT, with a dipole correction and Gaussian smearing of 0.01 eV, extrapolated to none. r²SCAN+rVV10 relaxed the slabs at a cutoff of 570 eV with the Γ point. rev-vdW-DF2, RPBE-D3, HSE06-D3 and ωB97M-V are self-consistent single points on those structures, at 510 eV (570 for ωB97M-V). D3 is the dftd3 library's, with zero damping for RPBE and Becke–Johnson damping for HSE06. The free adsorbate is in a box, at Γ, relaxed from a conformer that the learned potential OrbMol chose. The DFT code's cutoffs are the middle of a smooth edge, and its single points have its search for lower electronic states. The slab's runs have no spin, and that with the adsorbate was tested for a magnetic state.", "slab": "The slab was cut from a glass that the learned potential PET-MAD-S 1.6 quenched from the melt, and that r²SCAN+rVV10 relaxed to zero stress. Its lower part is held, and carries three split water molecules. That potential placed the water, and annealed the slab, and r²SCAN+rVV10 then chose among several forms. Its cell has 51 O, 12 Zn, 12 In, 12 Ga and 6 H, and one adsorbate on one side, which is 0.86 per nm².", "search": "The learned potential PET-MAD with D3 proposed poses from 80 starts and 48 further moves. DFT took a few steps in 10 trials, and went on to relax 5. The search was for the whole molecule, and didn't look for its reactions, whose products may lie much lower. Starts were put in contact, so a barrier may lie between the gas and a structure here.", "known_errors": "Against 25 measured energies of small molecules on bare MgO, TiO₂ and ZnO, r²SCAN+rVV10 passed our check. It missed them by 0.12 eV on average (20% of their mean), always binding too strongly, and changes between like cases by 0.08 eV (23%). The other methods' errors in the energies were 9% in rev-vdW-DF2, 17% in RPBE-D3, 24% in HSE06-D3 and 19% in ωB97M-V. None of those faces was a glass, so this case counts as unchecked. In 76 adsorptions of molecules on silicon and, less often, its oxide and nitride, mostly weak ones, the mean differences from our values corrected to CCSD(T) were 8% (0.05 eV) for r²SCAN+rVV10, 10% for rev-vdW-DF2, 12% for ωB97M-V, 15% for RPBE-D3 and 17% for HSE06-D3. In 70 random cases, two searches that were at least as thorough as this one differed by over 0.05 eV in five (by up to 1.2 eV, or about 50%), and in a sixth only one of them found a minimum with the molecule whole. So a lower structure is missed in a few per cent or more. In 25 cases, 1.3 to 2 times the area moved the energy by 0.02 eV on average (1%), and 0.19 at most. In 27 cases on nine crystalline faces, a slab half as thick again moved it by 0.01 eV on average (1%) and 0.08 at most, but on rutile TiO₂(110) the thickness moved it by up to 0.3 eV (12%). ", "notes": ["This is one patch of 1.2 nm² of one glass, whose sites differ from each other and from other patches'."], "adsorption_energy_eV": {"r²SCAN+rVV10": -1.72, "rev-vdW-DF2": -1.5, "RPBE-D3": -1.45, "HSE06-D3": -1.65, "ωB97M-V": -1.68}, "agreement": "The 5 functionals agree on the sign. They span 0.27 eV, or 16% of r²SCAN+rVV10's value.", "log10_of_the_desorption_rate_per_s": {"about": "Only an estimate, which takes the binding energy for the barrier. Its prefactor of 1e16 per second is assumed, and could be off by two or three powers of ten. Each 0.1 eV of error in the energy is about another, and r²SCAN+rVV10 mostly binds too strongly, so the true rate is probably higher, and may lie outside the range. A reaction may come first.", "150 °C": {"r²SCAN+rVV10": -4, "range_over_the_functionals": [-4, -1]}, "300 °C": {"r²SCAN+rVV10": 1, "range_over_the_functionals": [1, 3]}}, "in_r²SCAN+rVV10": {"geometry": {"about": "A bond here is a distance within 0.4 Å of the sum of two covalent radii, or 0.3 Å with H.", "binding": "Its O is bonded to 1 Zn of the surface. It donates 1 hydrogen bond.", "bonds_to_the_surface": {"adsorbate O (which had bonds to 1 C and 1 H) to surface Zn (which had bonds to 3 O)": {"ang": [2.01], "bond_index_ICOBI": [0.2]}}, "hydrogen_bonds_ang": [{"adsorbate O–H···O": 1.62}], "height_of_its_lowest_O_over_the_outermost_O_ang": 0.1, "its_most_changed_bonds_free_and_adsorbed_ang": {"O–H": [[0.96, 1.017]], "C–O": [[1.426, 1.448]]}, "angles_free_and_adsorbed_deg": {"at its bonded O": [[108.3], [112.7]]}, "largest_move_in_the_slab_but_for_H_ang": {"Zn": 0.32}, "shortest_distance_to_its_periodic_images_ang": 7.85}, "parts_of_the_energy_eV": {"straining_the_slab": 0.32, "straining_the_adsorbate": 0.11, "joining_the_two_in_those_shapes": -2.15}, "rVV10's_term_within_the_whole_eV": -0.23, "bader_charges_e": {"net_on_the_adsorbate's_atoms": 0.04, "at_its_closest_bonds_before_and_after": {"adsorbate O (which had bonds to 1 C and 1 H)": [-1.11, -1.2], "surface Zn (which had bonds to 3 O)": [1.28, 1.33]}}, "dipole_of_the_free_adsorbate_debye": 1.54, "shift_of_the_vacuum_level_on_adsorption_eV": -0.8, "other_relaxed_structures": [{"binding": "Its O is bonded to 1 Ga of the surface.", "closest_bonds": ["adsorbate O (which had bonds to 1 C and 1 H) to surface Ga (which had bonds to 4 O), 2.07 Å"], "energy_from_the_same_zero_eV": -1.37}], "structure": {"about": "In Å, from the slab's nearest atom, with z along the outward normal.", "cell_ang": [[10.829, 0.0, 0.0], [0.318, 10.751, 0.0], [0.0, 0.0, 32.0]], "adsorbate": ["C 3.20 3.39 1.60", "C 2.02 2.47 1.71", "O 1.85 1.79 0.44", "H 3.04 4.16 0.83", "H 4.10 2.83 1.36", "H 3.36 3.91 2.54", "H 2.17 1.70 2.47", "H 1.10 3.02 1.94", "H 1.12 1.08 0.46"], "nearest_atoms_of_the_slab": ["O 0.00 0.00 0.00", "Zn 1.77 2.80 -1.30", "O 4.02 6.53 0.34", "Ga -0.55 0.86 -1.55", "O 2.08 4.64 -1.62", "Ga 1.02 -1.24 -0.93", "O 3.07 1.53 -2.20", "O -0.10 2.59 -1.87", "O 2.85 -1.22 -0.52", "Zn 4.00 0.05 -1.18", "O 0.70 -0.29 -2.48", "In 5.48 5.77 -0.81", "O 4.89 4.19 -2.00", "Zn 5.08 2.35 -2.03", "O 5.73 0.69 -1.33"]}}, "orbital_levels_from_the_vacuum_eV": {"about": "A thin slab's edges differ from a thick crystal's, and may be those of either face. An empty level within 1.2 eV of the vacuum is left out.", "r²SCAN+rVV10": {"clean_slab_over_the_whole_zone": {"highest_filled": -7.22, "lowest_empty": -5.28}, "free_adsorbate": {"highest_filled": -6.51}, "with_the_adsorbate_on_the_mesh": {"highest_filled": -6.52, "lowest_empty": -4.47, "shares_of_those_on_the_adsorbate": [0.0, 0.01]}}, "HSE06": {"clean_slab_over_the_whole_zone": {"highest_filled": -8.01, "lowest_empty": -4.99}, "free_adsorbate": {"highest_filled": -7.46}, "with_the_adsorbate_on_the_mesh": {"highest_filled": -7.34, "lowest_empty": -4.17, "shares_of_those_on_the_adsorbate": [0.01, 0.01]}}}, "runs_below": "They are those on the slab with its adsorbate, and any that ran out of memory. The references' had like inputs, and are left out with their warnings. The first steps were stopped after six on purpose, which the DFT code can call a failure.", "run_times": ["search for poses with the learned potential PET-MAD-S 1.6.0 and D3 (102 atoms): 1,239 s on 16 vCPUs (AMD EPYC).", "r²SCAN+rVV10 first steps from several poses in the DFT code, 3 runs (102 atoms): 172 to 369 s each on 8 vCPUs (AMD EPYC).", "r²SCAN+rVV10 relaxation, 3 runs (102 atoms): 36 to 177 s each on 8 vCPUs (AMD EPYC).", "r²SCAN+rVV10 single point, 3 runs (102 atoms): 124 to 234 s each on 8 vCPUs (AMD EPYC).", "rev-vdW-DF2 and RPBE single points (102 atoms): 47 s on 8 vCPUs (AMD EPYC).", "HSE06 single point (102 atoms): 13 s on one H200.", "ωB97M-V single point (102 atoms): 19 s on one H200."]}